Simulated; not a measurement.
{"formula": "CaEuNCl", "space_group": "R3m", "property": "effective masses", "method": {"name": "r²SCAN without spin–orbit coupling or phonons, as the bare bands' conductivity masses, averaged over each edge's carriers at 300 K", "program": "The DFT code and BoltzTraP2 26.3.1", "known_error": "We have no test on magnets or on bands as narrow as its holes', whose masses depend strongly on the functional, and whose real carriers often hop as small polarons."}, "notes": ["A carrier's mass is the harmonic mean over directions.", "The distance to the next band is the least at one k-point, among the states within 0.1 eV of the edge.", "A density-of-states mass is that of one band with both spins which would hold as many carriers.", "Spin–orbit coupling on its heavy atoms can change the masses markedly.", "The moments are held in their order, which a real crystal may have lost at 300 K. Another order, even of nearly the same energy, can halve or double a heavy mass.", "Values are capped at 50 mₑ. A heavier mass is only rough, and the interpolation's noise can make it far too light.", "r²SCAN puts europium's filled 4f states too high, so the holes here may be theirs where a real crystal's aren't.", "Coordinates of k are in the reciprocal axes of the conventional cell.", "The remaining notes are on the crystal's structure and ground state.", "r²SCAN can make the volume of a compound of divalent Eu 5% too small.", "r²SCAN puts europium's filled 4f states too high, so the real gap may be much wider than r²SCAN's.", "r²SCAN can choose the wrong magnetic order, or give one to a crystal that really has none."], "caution": "Some of these results are doubtful; see the notes after them.", "structure": {"cell": {"a": 3.69, "c": 20.38}, "sites": [["Ca", "3a", 0, 0, 0], ["Eu", "3a", 0, 0, 0.4598], ["N", "3a", 0, 0, 0.7288], ["Cl", "3a", 0, 0, 0.2362]], "relaxed_in": "r²SCAN", "starting_structure": "a calculated one from the Open Quantum Materials Database"}, "values": {"electron_mass_mₑ": 0.79, "electron_masses_by_direction_mₑ": {"in the ab plane": 0.69, "along c": 1.1}, "electron_density_of_states_mass_mₑ": 1.2, "effective_density_of_conduction_states_at_300_K_per_cm3": 3.3e+19, "conduction_bottom_at": "zone-boundary point k = (0, 0.5, 1)", "distance_to_the_next_conduction_band_of_its_spin_eV": 2.05, "distance_to_the_conduction_bottom_of_the_other_spin_eV": 0.26, "hole_mass_mₑ": "over 50", "hole_masses_by_direction_mₑ": {"in the ab plane": "over 50", "along c": "over 50"}, "hole_density_of_states_mass_mₑ": 36, "effective_density_of_valence_states_at_300_K_per_cm3": 5.4e+21, "valence_top_at": "near k = (0.22, 0, 0.61)", "distance_to_the_next_valence_band_of_its_spin_eV": 0.0, "distance_to_the_valence_top_of_the_other_spin_eV": 2.31}, "ground_state": {"method": "r²SCAN", "program": "dft", "energy_above_hull_meV_per_atom": 10, "magnetic_order": "ferromagnetic"}, "notes_on_the_results": {"notes": ["Holes, whose edge lies at a point near k = (0.22, 0, 0.61): 69 mₑ in the ab plane and 130 along c, with a harmonic mean of 81. Their density-of-states mass, that of one band with both spins which would hold as many carriers as all their valleys do, is 35.8 mₑ. At the edge's own wavevector, the next band of its spin lies 0.08 eV lower. Among the states within 0.1 eV of the edge, that vertical distance falls to zero. The other spin's edge lies about 2.31 eV lower.", "The gap of these bands, 0.11 eV, is well under HSE06's, 1.36, so their edges may be other states than the real ones, or have other shapes."]}, "run_times": {"this_property": ["r²SCAN single point with band energies, 4 runs (4 atoms, 512 k-points, spin-polarised): from 19 s (bands at 1 k-point) to 53 s (bands at 255 k-points) on 4 vCPUs (Intel Xeon), summing to 2.2 min.", "r²SCAN single point with band energies, 2 runs (4 atoms, 512 k-points, bands at 320 k-points, spin-polarised): 14 to 20 s each on 16 vCPUs (Intel Xeon).", "BoltzTraP2, band interpolation and Boltzmann transport (4 atoms, 9 bands, 529 irreducible k-points): 9 s on 4 vCPUs (AMD EPYC).", "Together these used 18 vCPU-minutes."]}}